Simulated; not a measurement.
{"formula": "Ti3NbFe", "space_group": "C2/m", "property": "magnetic ground state among collinear orders", "method": {"name": "r²SCAN", "program": "dft", "known_error": "On metals of V to Ni other than oxides and halides in our tests, it told rightly whether a magnet has a net moment or is an antiferromagnet in 82 of 96, made strong magnets' net moments 14% too large on average, and gave moments to 13 of 22 that have no magnetic order. Its competing phases and elements may have used any of our builds. Put on one zero, their energies agreed within 0.13 meV per atom in nine of ten, but about one magnetic run in fifty ended in another state."}, "notes": ["The moments are spins alone, and a site's is that within a sphere whose radius is about 0.4 of its atom's shortest bond.", "A label such as Ti1 counts that element's sites, in the structure's order.", "Moments that are too large can reverse the polarisation's sign, as they do in iron.", "r²SCAN puts the magnetic metals Cr, Fe and Co too low in energy beside many of their compounds, so one that has been made can seem unstable, most of all where that element is among its competing phases.", "In our tests r²SCAN made most magnetic metals' net moments too large, a few by over half. A weak moment can be several times too large, and even a large one may not be real."], "caution": "Some of these results are doubtful; see the notes after them.", "structure": {"cell": {"a": 15.701, "b": 3.028, "c": 6.779, "beta": 102.81}, "sites": [["Ti", "4i", 0.0023, 0, 0.2129], ["Ti", "4i", 0.1873, 0, 0.879], ["Ti", "4i", 0.199, 0, 0.3251], ["Nb", "4i", 0.401, 0, 0.4521], ["Fe", "4i", 0.401, 0, 0.9448]], "relaxed_in": "r²SCAN", "starting_structure": "a calculated one from the Alexandria database"}, "values": {"magnetic_order": "ferrimagnetic", "kind_of_order_is_decided_in_this_method": false, "net_moment_μB_per_formula_unit": 0.21, "magnetisation_T": 0.032, "site_moments_μB": {"Ti1": 0.35, "Ti2": 0.28, "Ti3": 0.26, "Fe": -1.22}, "spin_polarisation_at_fermi_level_percent": -6, "list_of_orders": [{"order": "parallel spins on Fe", "energy_meV_per_magnetic_atom": 0}, {"order": "spins opposed in none of the Fe–Fe pairs at 3.03 Å, all at 5.19 Å and none at 6.78 Å", "energy_meV_per_magnetic_atom": 5.5}, {"order": "spins opposed in none of the Fe–Fe pairs at 3.03 Å, none at 5.19 Å and half at 6.78 Å", "energy_meV_per_magnetic_atom": 10.4}, {"order": "spins opposed in none of the Fe–Fe pairs at 3.03 Å, all at 5.19 Å and half at 6.78 Å", "energy_meV_per_magnetic_atom": 10.6}]}, "ground_state": {"method": "r²SCAN", "program": "dft", "energy_above_hull_meV_per_atom": 66}, "notes_on_the_results": {"notes": ["By their coarse meshes of k-points, the list's energies can be several meV off.", "The polarisation is averaged over about 0.1 eV, and is negative since it favours the minority spin.", "The magnetic order is undecided, since the lowest states are too close to rank with confidence. The values are for one of them. The sites' moments are largely cancelled by an opposed spin that is spread over the other atoms and between them.", "This is the lowest state found from 20 collinear starts. The list's distances and energies, per Fe, are from rougher runs with fewer k-points, on the structure relaxed from parallel spins. With the two compared states relaxed and with the full k-points, the best other state whose large spins aren't parallel lies 1.1 meV per Fe higher. The list leaves out further states, from +17.1 up."]}}